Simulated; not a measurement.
{"formula": "AgSc(CO3)2", "space_group": "C2/c", "property": "electronic permittivity and Born charges", "method": {"name": "HSE06 perturbation theory, with the ions held, on the structure from r²SCAN", "program": "dft", "known_error": "In our tests of HSE06 on 19 crystals without moments, the electronic permittivity was typically 2% from the measured one, and at worst 35% too low."}, "notes": ["The indices and the reflectance, at normal incidence, hold well below the gap and above the vibrations, and the polarisability is by Clausius and Mossotti's relation. A single permittivity is a mean over directions, and the single index and the reflectance follow from the mean electronic permittivity. The principal indices are listed lowest first, and the birefringence is their spread.", "Tensors have x along a and y in the plane of a and b, and a Born tensor is that of the atom at its site's listed position, with a row for each direction of the field. An element's sites are numbered in the structure's order.", "The structure's stability wasn't tested in HSE06.", "The remaining notes are on the crystal's structure and ground state.", "r²SCAN puts Cu's and Ag's filled d levels too high, so such a compound's gap is typically 0.8 to 1.5 eV too narrow, and can close."], "caution": "The crystal's structure or ground state is in some doubt; see the notes after the results.", "values": {"electronic_permittivity": 3.26, "refractive_index": 1.81, "principal_refractive_indices": [1.765, 1.776, 1.876], "birefringence": 0.111, "reflectance_below_the_gap": 0.083, "electronic_polarisability_Å3_per_formula_unit": 11.3, "electronic_permittivity_tensor": [[3.4, 0, 0.17], [0, 3.11, 0], [0.17, 0, 3.27]], "born_charges_e": [{"site": "Ag", "mean": 1.29, "tensor": [[1.14, 0, 0.16], [0, 1.23, 0], [0.31, 0, 1.48]]}, {"site": "Sc", "mean": 4.24, "tensor": [[4.56, 0, 0.18], [0, 4.43, 0], [-0.24, 0, 3.73]]}, {"site": "C", "mean": 2.49, "tensor": [[2.94, -1.21, 0.54], [-1.4, 1.81, 0.62], [0.45, 0.67, 2.71]]}, {"site": "O1", "mean": -1.82, "tensor": [[-1.83, 0.41, -0.65], [0.41, -1.28, 0.05], [-0.53, 0.11, -2.35]]}, {"site": "O2", "mean": -1.87, "tensor": [[-2.6, 1.33, 0.07], [1.41, -2.08, -0.16], [0.08, -0.1, -0.93]]}, {"site": "O3", "mean": -1.56, "tensor": [[-1.36, 0.42, -0.12], [0.52, -1.29, -0.44], [-0.03, -0.52, -2.04]]}]}, "structure": {"cell": {"a": 9.02, "b": 8.055, "c": 6.825, "beta": 117.05}, "sites": [["Ag", "4e", 0, 0.0725, 0.25], ["Sc", "4e", 0, 0.5793, 0.25], ["C", "8f", 0.2346, 0.357, 0.2672], ["O", "8f", 0.0846, 0.3755, 0.1069], ["O", "8f", 0.1589, 0.2325, 0.7514], ["O", "8f", 0.2388, 0.0584, 0.5602]], "relaxed_in": "r²SCAN", "starting_structure": "a calculated one from the Alexandria database"}, "ground_state": {"method": "r²SCAN", "program": "dft", "energy_above_hull_meV_per_atom": 34, "magnetic_order": "none"}, "notes_on_the_results": {"notes": ["The remaining notes are on the crystal's structure and ground state.", "The crystal lies 34 meV per atom above another structure of this formula, one from our own calculations in space group R-3."]}, "run_times": {"this_property": ["HSE06 single point (20 atoms, 12 k-points): 11 s on 16 vCPUs (AMD EPYC).", "HSE06 DFPT permittivity and Born charges with their ground state (20 atoms, 12 k-points, further k-points of its own for the field's response): 52 s on 16 vCPUs (AMD EPYC).", "Together these used 17 vCPU-minutes."]}}